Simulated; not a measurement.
{"formula": "BaCoF5", "space_group": "P2_12_12_1", "property": "refractive index and optical absorption", "method": {"name": "r²SCAN+U by independent particles, moved to HSE06's gap, without excitons, local fields, phonons or spin–orbit coupling", "program": "dft", "known_error": "We have no test on magnets, and in our tests on 54 other crystals with direct gaps over 1.2 eV, it missed the refractive index measured below the gap by 3% on average."}, "notes": ["In a magnet one shift for all transitions is crude, and those within an ion's own shell, which colour many such crystals, are missing.", "The onsets share the error of HSE06's gap. In our tests on 44 magnetic insulators of 3d metals, HSE06 missed the measured gap, mostly an edge of absorption, by 0.7 eV on average, and was usually too wide.", "Coordinates of k are in the reciprocal axes of the conventional cell.", "The remaining notes are on the crystal's structure and ground state.", "In our tests on five chlorides and bromides, the gap in r²SCAN with a U was up to 1.5 eV too narrow. We have tested no fluoride, whose gap may be several eV too narrow.", "r²SCAN+U can choose the wrong magnetic order, or give one to a crystal that really has none."], "caution": "The crystal's structure or ground state is in some doubt; see the notes after the results.", "values": {"refractive_index_at_long_wavelengths": 1.6, "electronic_permittivity": 2.56, "refractive_index_at_589_nm": 1.62, "refractive_index_at_589_nm_by_polarisation": {"along a": 1.6, "along b": 1.64, "along c": 1.63}, "birefringence_at_long_wavelengths": 0.035, "birefringence_at_589_nm": 0.039, "abbe_number": 37, "onset_of_direct_absorption_at_1_per_μm_eV": 4.37, "onset_above_band_gap_eV": 0.09, "onset_of_direct_absorption_at_10_per_μm_eV": 5.22, "direct_absorption_at_589_nm_per_μm": 0, "efficiency_of_an_ideal_solar_cell_0.5_μm_thick_by_direct_absorption_percent": 0.0}, "structure": {"cell": {"a": 4.99, "b": 5.618, "c": 14.033}, "sites": [["Ba", "4a", 0.2191, 0.1483, 0.1605], ["Co", "4a", 0.1854, 0.1373, 0.4156], ["F", "4a", 0.011, 0.8705, 0.0047], ["F", "4a", 0.0348, 0.8942, 0.4847], ["F", "4a", 0.1108, 0.6406, 0.1741], ["F", "4a", 0.1574, 0.0886, 0.8289], ["F", "4a", 0.1816, 0.6118, 0.8437]], "relaxed_in": "r²SCAN+U (U = 2.3 eV on Co)", "starting_structure": "a guess, made by putting other elements into another crystal's structure, and relaxing or resizing it with learned potentials"}, "ground_state": {"method": "r²SCAN+U", "program": "dft", "energy_above_hull_meV_per_atom": 0, "magnetic_order": "antiferromagnetic"}, "notes_on_the_results": {"notes": ["Every transition is moved up by 1.62 eV, which makes the least direct gap 4.27 eV, as in HSE06. That is also its band gap.", "The transition across r²SCAN+U's least direct gap, at the zone-boundary point k = (0.5, 0, 0), is forbidden or nearly so: its Kane energy 2|p|²/m is under 0.01 eV. No transition at that point up to 3.0 eV higher has a mean Kane energy of 1 eV.", "The polarisations' onsets lie close together: their spread, from where one reaches 1 per μm to where all do, is 0.03 eV.", "Up to 11 eV, the mean ε₂, smoothed, has peaks of 0.30 at 4.5 eV, 1.5 at 5.5 eV, 2.1 at 7.8 eV and 0.65 at 9.0 eV.", "The remaining notes are on the crystal's structure and ground state.", "Learned potentials relaxed some other structures of this formula and put them higher, and DFT didn't calculate them, so one may still be lower."]}, "run_times": {"this_property": ["HSE06 single point with band energies (28 atoms, 18 k-points, bands at 6 k-points, spin-polarised): 2.6 min on 16 vCPUs (AMD EPYC).", "r²SCAN+U single point with independent-particle optics, 2 runs (28 atoms, 100 k-points, spin-polarised): 4.5 min (1 k-point for the optics, 84 empty bands) and 43 min (124 empty bands) on 16 vCPUs (AMD EPYC).", "Together these used 13 vCPU-hours."]}}